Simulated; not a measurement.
{"formula": "Ta6W5Mn", "space_group": "Immm", "property": "magnetic ground state among collinear orders", "method": {"name": "r²SCAN", "program": "dft", "known_error": "On metals of V to Ni other than oxides and halides in our tests, it told rightly whether a magnet has a net moment or is an antiferromagnet in 82 of 96, made strong magnets' net moments 14% too large on average, and gave moments to 13 of 22 that have no magnetic order. Its competing phases and elements may have used any of our builds. Put on one zero, their energies agreed within 0.13 meV per atom in nine of ten, but about one magnetic run in fifty ended in another state."}, "notes": ["The moments are spins alone, and a site's is that within a sphere whose radius is about 0.4 of its atom's shortest bond.", "A label such as Ta2 counts that element's sites, in the structure's order.", "The values with spin–orbit coupling rest on a further run, with no atom moved and the spins started along c. All the others leave it out.", "Plain r²SCAN's moments in the antiferromagnetic metals that we tested were about right where the measured ones are large, but 1 to 2 μB too high where those are about 2 μB or less. Plain r²SCAN also gives moments, small or large, to many metals that have no magnetic order."], "structure": {"cell": {"a": 4.543, "b": 6.425, "c": 13.656}, "sites": [["Ta", "4g", 0, 0.2477, 0], ["Ta", "8l", 0, 0.251, 0.3329], ["W", "2b", 0, 0.5, 0.5], ["W", "4i", 0, 0, 0.1668], ["W", "4j", 0.5, 0, 0.3362], ["Mn", "2c", 0.5, 0.5, 0]], "relaxed_in": "r²SCAN", "starting_structure": "a calculated one from the Alexandria database"}, "values": {"magnetic_order": "antiferromagnetic", "kind_of_order_is_decided_in_this_method": true, "net_moment_μB_per_formula_unit": 0.0, "site_moments_μB": {"Ta2": [0.07, -0.07], "W1": [0.1, -0.1], "W3": [0.04, -0.04], "Mn": [2.85, -2.85]}, "with_spin_orbit": {"sizes_of_spin_moments_μB": {"Mn": 2.86}}, "without_it_on_the_same_k_points": {"sizes_of_spin_moments_μB": {"Mn": 2.83}}}, "ground_state": {"method": "r²SCAN", "program": "dft", "energy_above_hull_meV_per_atom": 39}, "notes_on_the_results": {"notes": ["Spins are opposed in all of the Mn–Mn pairs at 4.54 Å and in none at 6.42 Å. The spins form alternating (101) layers, 4.3 Å apart.", "This is the lowest state found from six collinear starts. With the two compared states relaxed and with the full k-points, this state lies 61 meV per Mn below parallel spins."]}}